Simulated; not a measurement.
{"formula": "Cu2ZnSiS4", "space_group": "I-42m", "property": "point defect", "of": {"defect": "Zn vacancy"}, "method": {"name": "r²SCAN supercell at one k-point, searched from several starting structures in PBEsol, corrected for its size, and set against HSE06's band edges", "program": "VASP 6.6.1, with our DFT code for the band edges and the permittivity, and pydefect 0.10.1 for the correction"}, "notes": ["Charges from +2 to −2 were calculated, in a supercell of 48 atoms whose images lie 9.8 Å apart. There, at one mean-value k-point, away from Γ, VASP relaxed 19 defect structures with PBEsol, and then, with r²SCAN, the best at each charge that the defect held. A relaxation stops, often at its first step in the second functional, once it is predicted to gain under 4 meV more in the first or 8 meV in the second, and that gain is counted. One that runs out of steps may have up to 50 meV left. The size correction (after Kumagai and Oba) uses a static permittivity of 8.4 to 9.4 by axis.", "At a charge of 0 or above, the vacancy's holes can bond the anions around it in many ways. So further starting structures brought those anions together, or moved one towards the empty site. The most promising new structures, if any, were also relaxed in r²SCAN, and count where it finds them clearly lower. A still lower one isn't ruled out.", "The remaining notes are on the crystal's structure and ground state.", "r²SCAN puts Cu's and Ag's filled d levels too high, so such a compound's gap is typically 0.6 to 1.1 eV too narrow, and can close."], "caution": "Some of these results are doubtful; see the notes after them.", "values": {"host_band_gap_eV": 2.54, "stable_charges": [0, -2], "further_charges_may_be_stable": true, "transition_levels": [{"charges": "0/-2", "above_valence_band_eV": null, "below_conduction_band_eV": null}], "formation_energy_with_fermi_level_at_valence_band_top_eV": {"0": null, "-1": 2.3, "-2": 2.69}, "formation_energy_with_fermi_level_in_mid_gap_eV": 0.15, "growth_for_these_energies": {"favours_the_defect": "most", "chemical_potentials_from_elements_at_0_K_eV": {"Zn": -1.42}, "in_equilibrium_with": ["solid SiS₂ from the Materials Project", "solid ZnS from the Materials Project", "solid Cu₃SiS₄ from Alexandria"]}, "opposite_growth": {"chemical_potentials_from_elements_at_0_K_eV": {"Zn": -0.92}, "in_equilibrium_with": ["solid Cu₄Si from our own calculations", "solid SiS₂ from the Materials Project", "solid ZnS from the Materials Project"], "adds_to_formation_energy_eV": 0.5}, "unpaired_electrons": {"0": 2, "-2": 0}}, "structure": {"cell": {"a": 5.225, "c": 10.486}, "sites": [["Cu", "4d", 0, 0.5, 0.25], ["Zn", "2a", 0, 0, 0], ["Si", "2b", 0, 0, 0.5], ["S", "8i", 0.2333, 0.2333, 0.3772]], "relaxed_in": "r²SCAN", "starting_structure": "a calculated one from the Alexandria database"}, "ground_state": {"method": "r²SCAN", "program": "our DFT code", "energy_above_hull_meV_per_atom": 0, "magnetic_order": "none"}, "notes_on_the_results": {"notes": ["Aligned by the mean electrostatic potential, HSE06's valence-band top lies 0.73 eV below r²SCAN's, and its conduction-band bottom 0.15 eV above r²SCAN's, whose gap is 1.67 eV with the supercell's settings. Unless it is said below, a deep level stays put while those edges move, so its depth changes by that edge's shift.", "At a charge of 0 the hole has a wide orbital made of the band's own states, so that hole's energy is counted from the valence-band top, and moves with it from r²SCAN to HSE06. It isn't clear whether one of its orbitals shifts with a band edge from r²SCAN to HSE06, which leaves its donor level and its acceptor level unsettled.", "At a charge of −2, its 4 nearest S (at first 2.35 Å away) move about 0.05 Å inwards. At a charge of 0, with two unpaired electrons, its 4 nearest S (at first 2.35 Å away) move about 0.05 Å inwards.", "At a charge of 0 the defect can capture an electron from the conduction-band bottom, which frees 1.84 eV. Its luminescence isn't settled, since its level (0/−1) turns on whether one of its orbitals moves with a band edge, which is in doubt, so these numbers are only for information. The atoms then move, by 0.7 amu^½ Å in mass-weighted distance, and give 0.06 eV to phonons, so the emission peaks at 1.78 eV. Of that relaxation, 0.05 eV is the correction for the cell's size, mostly for the ions' polarisation beyond it. The motion and its forces are only those within the cell. They relax too little within the cell for the phonons' energy to be told from noise, but by a classical estimate the band is 0.13 eV wide at half its height at 300 K. As it came, that energy is 39 meV, for a Huang–Rhys factor of 1.6, which is only for information. The two states' parabolas cross 13.0 eV up, which is the classical barrier to capture without light. Any error in HSE06's gap passes into these energies. This capture is at the level (0/−1), 0.71 eV above the valence-band top and 1.84 eV below the conduction-band bottom. That isn't among the levels above, since the state at a charge of −1 misses being stable by 0.16 eV where it comes nearest. In that state, with one unpaired electron, its 4 nearest S (at first 2.35 Å away) move about 0.05 Å inwards.", "With the Fermi level at the conduction-band bottom, Cu on Zn's site and a distant vacancy of Cu together cost 0.7 eV less, so there this vacancy may turn into such a pair.", "These numbers aren't settled, and are only for information. With the Fermi level at the valence-band top, the formation energy came out at 1.59 eV at a charge of 0. Counted from the valence-band top, the runs put the level (0/−2) at 0.55 eV.", "With the Fermi level less than 1.20 eV below the conduction-band bottom its energy is below zero, so it would form until it had pushed the Fermi level back.", "Each charge's spin was chosen at a k-point that splits degenerate levels, and in PBEsol unless another came close there, so a higher one may be the true one. HSE06 often makes so wide a gap too narrow, by a few tenths of an eV or, in the widest, by over 2 eV, so levels may lie further from one edge or both than is given, and one just inside the true gap may be missed. The edges' error also passes into the formation energies of charged states, and of those with a shallow or localised carrier.", "Another form of this crystal is 4 meV per atom lower, so this one may be unstable to a distortion that this supercell can't hold."], "on_the_method": {"known_error": "This sort of defect wasn't checked systematically, but donors' levels deeper than 0.1 eV were 0.4 eV from measured ones on average, and anion vacancies' 0.6 eV; formation energies were 0.5 eV off for Schottky and Frenkel pairs, nearly all in halides, and a like calculation of neutral oxygen vacancies was 0.8 eV off."}}, "run_times": {"this_property": ["Our DFT code, r²SCAN single point (8 atoms, 75 k-points): 6 s on 4 vCPUs (AMD EPYC).", "Our DFT code, HSE06 single point with band energies (8 atoms, 75 k-points, bands at 3 k-points): 46 s on 16 vCPUs (AMD EPYC).", "Our DFT code, r²SCAN single point with band energies (8 atoms, 147 k-points, bands at 4 k-points): 6 s on 4 vCPUs (AMD EPYC).", "Our DFT code, r²SCAN DFPT Γ-point phonons, permittivity and Born charges with their ground state (8 atoms, 5×5×5 k-mesh, further k-points of its own for the field's response): 24 s on 16 vCPUs (AMD EPYC).", "pydefect, finite-size charge corrections, 18 runs: 2 to 5 s each on 4 vCPUs, summing to 41 s.", "Its runs, timed or not, include those on the perfect crystal, and any on an element, but not those behind its hull of competing phases."]}}